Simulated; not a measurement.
{"material": "amorphous Sn₀.₈Ta₀.₂O₂.₁ on GaN", "family": "amorphous insulators on GaN and silicon carbide", "design": {"channel": "GaN", "host": "Sn", "guest": "Ta", "share": 0.2, "nitrogen": 0}, "what": "one cell of amorphous Sn₀.₈Ta₀.₂O₂.₁", "formula": "Sn24Ta6O63", "method": "Quenched from the melt with the learned potential PET-MAD, which also gave the vibrations, and relaxed with its cell in r²SCAN (our DFT code). The gap with vibrations is from one snapshot, so its difference from the gap at rest is noisy. A gap is at Γ. It passes over one filled level for every 20 anions, and up to as many empty ones that are spread over fewer than ten atoms. The optical permittivity is from r²SCAN in VASP.", "check_against_measurements": {"summary": "Barriers for holes were compared with 18 photoemission values from three groups, mostly of simple oxides on GaN. A change of insulator within one group's values was 0.63 eV off, against 1.03 eV for predicting no change, but among the metal oxides alone it was hardly better than predicting no change. Barriers for electrons failed the same check (1.6 eV off, no better than no change), and oxynitrides, the interface's own dipole and the other properties are unchecked.", "properties": {"barrier for holes": {"bar": "missed, with an error in a change of 0.63 eV, where 0.5 was allowed and predicting no change gives 1.03", "least_change_taken_as_resolved": "0.65 eV"}}, "failed": {"barrier for electrons": "an error in a change of 1.63 eV, against a bar of 0.50 and 1.60 for predicting no change"}}, "known_limit": "Against 12 measured cases on GaN and SiC, ten of this method's conduction edges were within about 0.8 eV, as often high as low. MgO's was about 3 eV too low, and that of an oxide of Al and Ti 1.5 eV too high. So a change in the barrier for electrons between insulators was no better than predicting none.", "caveats": ["By our own rule, a cell is partly crystallised if its cations' strongest Bragg peak is over half a perfect crystal's. Glassy ones have 0.15 to 0.4 of it, and some lie between.", "The hybrid's gaps of these glasses can miss those of real films by about 2 eV either way. Silica's is 9.9 eV against a measured 8.9 (Afanas'ev and Stesmans, 2000), and MgO's barriers on GaN are 2.3 eV for holes and 0.1 for electrons, against a measured 1.2 and 2.8 (Supardan and colleagues, 2019)."], "quench_ps": 14.4, "partly_crystallised": false, "density_g_cm3": 6.723, "optical_permittivity_zz": 4.063, "gap_ev": {"r2scan": 2.123, "hse06": 3.155, "dielectric_dependent_pbe0": 3.859, "dielectric_dependent_pbe0_with_vibrations": 3.59}, "cations": {"Sn": {"anions_around": 5.667, "median_bond_angstrom": 2.073}, "Ta": {"anions_around": 6.0, "median_bond_angstrom": 2.006}}, "largest_force_left_ev_angstrom": 0.049, "structure_from_learned_potential": {"lattice_angstrom": [[10.724, 0.0, 0.0], [0.0, 10.724, 0.0], [0.0, 0.0, 10.724]], "sites_fractional": [["O", 0.8756, 0.3236, 0.3891], ["Sn", 0.5647, 0.9665, 0.7902], ["O", 0.5224, 0.8378, 0.9253], ["Sn", 0.1787, 0.7945, 0.4198], ["O", 0.1308, 0.6763, 0.5654], ["O", 0.91, 0.0906, 0.3307], ["O", 0.4689, 0.0254, 0.1289], ["Sn", 0.5755, 0.5006, 0.5258], ["Sn", 0.8951, 0.4128, 0.5606], ["Sn", 0.6205, 0.5016, 0.8801], ["O", 0.6004, 0.6484, 0.6452], ["O", 0.2615, 0.7563, 0.7831], ["O", 0.0602, 0.918, 0.9515], ["Sn", 0.6298, 0.9257, 0.3858], ["O", 0.4804, 0.2572, 0.879], ["O", 0.3644, 0.0021, 0.7707], ["O", 0.3123, 0.1743, 0.5225], ["Ta", 0.4151, 0.7146, 0.6799], ["O", 0.7437, 0.6309, 0.8711], ["Sn", 0.0984, 0.111, 0.3332], ["O", 0.36, 0.5797, 0.1465], ["O", 0.8871, 0.1035, 0.8114], ["O", 0.1992, 0.2511, 0.7773], ["O", 0.7884, 0.8154, 0.2994], ["O", 0.0022, 0.3006, 0.8928], ["Ta", 0.1561, 0.3975, 0.8742], ["O", 0.7504, 0.2848, 0.5907], ["O", 0.8232, 0.547, 0.263], ["Ta", 0.8592, 0.6823, 0.3874], ["O", 0.2759, 0.08, 0.003], ["Sn", 0.9739, 0.4165, 0.2571], ["Sn", 0.2621, 0.4132, 0.1896], ["Sn", 0.7791, 0.7039, 0.7063], ["O", 0.3162, 0.8332, 0.553], ["O", 0.2815, 0.1101, 0.2921], ["O", 0.5148, 0.8503, 0.6584], ["O", 0.9496, 0.7789, 0.7706], ["Sn", 0.7595, 0.185, 0.4233], ["O", 0.7618, 0.5328, 0.4934], ["Sn", 0.8911, 0.9246, 0.8853], ["O", 0.0336, 0.4826, 0.4427], ["O", 0.5662, 0.4359, 0.714], ["Sn", 0.2832, 0.9734, 0.1589], ["O", 0.9189, 0.5472, 0.6896], ["O", 0.5886, 0.5036, 0.0608], ["Ta", 0.4818, 0.1894, 0.0374], ["O", 0.2844, 0.8271, 0.0295], ["O", 0.6155, 0.0639, 0.9463], ["O", 0.4129, 0.284, 0.1885], ["Sn", 0.2835, 0.0125, 0.5986], ["O", 0.8435, 0.3602, 0.1257], ["O", 0.546, 0.7697, 0.4136], ["O", 0.4502, 0.6081, 0.8486], ["O", 0.549, 0.526, 0.334], ["Sn", 0.885, 0.9608, 0.1927], ["O", 0.2657, 0.3728, 0.0033], ["Sn", 0.6167, 0.9129, 0.0727], ["O", 0.7299, 0.3327, 0.8544], ["O", 0.0169, 0.7355, 0.3459], ["O", 0.1008, 0.5619, 0.903], ["O", 0.0822, 0.9654, 0.2106], ["Sn", 0.0817, 0.6504, 0.742], ["O", 0.8033, 0.8594, 0.0453], ["O", 0.7392, 0.019, 0.4946], ["O", 0.1833, 0.4797, 0.6978], ["O", 0.5028, 0.3244, 0.5185], ["Sn", 0.4334, 0.6803, 0.2956], ["O", 0.5069, 0.0729, 0.3957], ["O", 0.1373, 0.9794, 0.469], ["Sn", 0.215, 0.5058, 0.5069], ["O", 0.5302, 0.7591, 0.1488], ["Sn", 0.6062, 0.2601, 0.7197], ["Sn", 0.6729, 0.4237, 0.2064], ["O", 0.8292, 0.7618, 0.5383], ["O", 0.2967, 0.382, 0.3794], ["Sn", 0.8195, 0.2372, 0.9856], ["O", 0.6383, 0.2524, 0.082], ["O", 0.1057, 0.5096, 0.1736], ["O", 0.0024, 0.2583, 0.6072], ["O", 0.6923, 0.0046, 0.2216], ["O", 0.6296, 0.2797, 0.3243], ["Ta", 0.0417, 0.1746, 0.7503], ["O", 0.8885, 0.0833, 0.0488], ["O", 0.1011, 0.2755, 0.2457], ["O", 0.5714, 0.097, 0.6637], ["Sn", 0.2271, 0.9358, 0.8815], ["Ta", 0.4243, 0.2244, 0.3873], ["Sn", 0.4151, 0.6963, 0.0079], ["O", 0.128, 0.0196, 0.7192], ["O", 0.3117, 0.8413, 0.2881], ["O", 0.2672, 0.6295, 0.3729], ["O", 0.7377, 0.8846, 0.7804], ["O", 0.393, 0.5753, 0.5689]]}, "structure_after_r2scan": {"lattice_angstrom": [[10.406, -0.123, 0.082], [-0.123, 10.906, 0.186], [0.082, 0.186, 10.764]], "sites_fractional": [["O", 0.8571, 0.3297, 0.3939], ["Sn", 0.5881, 0.9662, 0.7795], ["O", 0.5252, 0.8538, 0.9197], ["Sn", 0.1906, 0.7918, 0.421], ["O", 0.1396, 0.6729, 0.569], ["O", 0.9161, 0.0933, 0.3535], ["O", 0.4571, 0.0287, 0.1057], ["Sn", 0.5747, 0.4992, 0.5336], ["Sn", 0.8962, 0.4158, 0.5617], ["Sn", 0.6242, 0.5073, 0.8811], ["O", 0.6092, 0.6457, 0.6489], ["O", 0.2749, 0.7581, 0.7825], ["O", 0.0692, 0.9269, 0.9518], ["Sn", 0.5887, 0.9363, 0.3996], ["O", 0.4661, 0.2317, 0.8863], ["O", 0.3799, 0.0014, 0.7525], ["O", 0.2562, 0.1811, 0.4908], ["Ta", 0.4292, 0.7219, 0.6703], ["O", 0.7553, 0.6321, 0.8717], ["Sn", 0.1126, 0.121, 0.3416], ["O", 0.351, 0.5863, 0.1396], ["O", 0.9068, 0.0882, 0.8122], ["O", 0.225, 0.2471, 0.7661], ["O", 0.805, 0.8244, 0.2953], ["O", 0.0213, 0.3027, 0.8755], ["Ta", 0.1814, 0.3808, 0.8668], ["O", 0.7433, 0.291, 0.6002], ["O", 0.8343, 0.5597, 0.2647], ["Ta", 0.8702, 0.6888, 0.3765], ["O", 0.2653, 0.0829, 0.9914], ["Sn", 0.9509, 0.4161, 0.2506], ["Sn", 0.2465, 0.4241, 0.1933], ["Sn", 0.797, 0.6977, 0.7012], ["O", 0.3305, 0.8322, 0.5492], ["O", 0.2893, 0.1259, 0.2504], ["O", 0.5397, 0.8552, 0.644], ["O", 0.9696, 0.7665, 0.7808], ["Sn", 0.7609, 0.1802, 0.4444], ["O", 0.7614, 0.5345, 0.4996], ["Sn", 0.9001, 0.9119, 0.882], ["O", 0.0349, 0.4823, 0.4413], ["O", 0.5573, 0.4302, 0.7252], ["Sn", 0.2666, 0.9657, 0.1503], ["O", 0.926, 0.54, 0.6958], ["O", 0.5713, 0.4959, 0.0551], ["Ta", 0.4118, 0.1986, 0.0457], ["O", 0.2822, 0.8324, 0.0204], ["O", 0.6666, 0.0607, 0.9318], ["O", 0.4167, 0.3199, 0.2094], ["Sn", 0.2988, 0.0162, 0.5783], ["O", 0.8021, 0.3524, 0.1402], ["O", 0.5532, 0.7613, 0.4047], ["O", 0.4597, 0.6185, 0.846], ["O", 0.548, 0.5173, 0.3338], ["Sn", 0.8818, 0.9756, 0.2064], ["O", 0.2758, 0.3388, 0.0193], ["Sn", 0.615, 0.9255, 0.0705], ["O", 0.7269, 0.3307, 0.8728], ["O", 0.0364, 0.7341, 0.3344], ["O", 0.145, 0.5462, 0.9029], ["O", 0.081, 0.9789, 0.2154], ["Sn", 0.0969, 0.6379, 0.7483], ["O", 0.8081, 0.8821, 0.0497], ["O", 0.7229, 0.0106, 0.4957], ["O", 0.1896, 0.4702, 0.6934], ["O", 0.4786, 0.3298, 0.526], ["Sn", 0.4418, 0.6754, 0.2842], ["O", 0.4511, 0.06, 0.4467], ["O", 0.1516, 0.9694, 0.4581], ["Sn", 0.2149, 0.5084, 0.5077], ["O", 0.5344, 0.7584, 0.1349], ["Sn", 0.6078, 0.2601, 0.7438], ["Sn", 0.6205, 0.3936, 0.2036], ["O", 0.8565, 0.7547, 0.5361], ["O", 0.2907, 0.3915, 0.3817], ["Sn", 0.7659, 0.2128, 0.0127], ["O", 0.5923, 0.2365, 0.0926], ["O", 0.0876, 0.5072, 0.1563], ["O", 0.999, 0.2576, 0.6046], ["O", 0.6711, 0.0018, 0.233], ["O", 0.6055, 0.2459, 0.3423], ["Ta", 0.0512, 0.1753, 0.7449], ["O", 0.8996, 0.1176, 0.0848], ["O", 0.0951, 0.2864, 0.2541], ["O", 0.5883, 0.1085, 0.6666], ["Sn", 0.2349, 0.9371, 0.8635], ["Ta", 0.4106, 0.2437, 0.3926], ["Sn", 0.4117, 0.704, 0.9976], ["O", 0.1405, 0.0237, 0.7073], ["O", 0.3238, 0.845, 0.2821], ["O", 0.2733, 0.63, 0.3695], ["O", 0.7554, 0.8743, 0.7686], ["O", 0.3988, 0.5794, 0.5688]]}, "run_times": ["r²SCAN and HSE06 on the channel's crystal in our DFT code (4 atoms): 11 s on 16 vCPUs (Intel Xeon).", "melt, quench and vibrations of the glass with PET-MAD, 6 runs (93 atoms): 1,549 to 2,548 s each on 4 vCPUs (AMD EPYC).", "r²SCAN relaxation of the glass in our DFT code, 6 runs (93 atoms): 180 to 453 s each on 16 vCPUs (AMD EPYC, Intel Xeon).", "levels of the glass in our DFT code, once with HSE06 and twice with dielectric-dependent PBE0, 6 runs (93 atoms): 226 to 415 s each on 16 vCPUs (AMD EPYC, Intel Xeon).", "melt and quench of the insulator on the channel with PET-MAD, 10 runs (301 atoms): 1,029 to 1,994 s each on 16 vCPUs (AMD EPYC, Intel Xeon).", "r²SCAN relaxation of the stack in our DFT code, 10 runs (391 atoms): 469 to 1,526 s each on 16 vCPUs (AMD EPYC, Intel Xeon)."]}